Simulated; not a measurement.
{"formula": "InGa7Sb8", "space_group": "F-43m", "property": "phonon spectrum", "method": {"name": "harmonic phonons by finite displacements in r²SCAN+rVV10", "program": "The DFT code for the forces and phonopy 4.13 for the interpolation, with our own scripts for the force constants and sums", "known_error": "In our tests of r²SCAN on insulators without moments, the highest optical frequency at Γ, without any longitudinal shift, was typically 1.3% from the measured one (91 crystals) and the entropy at 298 K 1.2% (62), with nine in ten within about 6 and 4%, but one soft polar mode was 30% too low."}, "notes": ["The force constants are from frozen waves at 3 distinct wavevectors, on a superlattice that is at least 17 Å across.", "The band gap in r²SCAN+rVV10 is too small for Born charges, so the LO–TO splitting is left out near Γ, and the top of each band of modes may be too low. So may the highest frequency, and any gap between the bands may be too wide or not be real.", "The sums over the modes are given whether or not the crystal survives to each temperature, and leave out anharmonicity and thermal expansion.", "An instability between the calculated wavevectors could be missed, as could a weak one to a uniform strain.", "The Debye temperature is that of a Debye spectrum with the same mean frequency, and can lie far from the usual one, which rests on the sound waves.", "The dispersion's lines are in the reciprocal axes of the conventional cell, and run from Γ up to the wave that doubles the primitive cell. A point with * is interpolated, which is least sure for the lowest branches, and can make a real mode imaginary. Without the LO–TO splitting, its longitudinal modes may be too low at ζ = 0, and any interpolated point is less sure.", "The values leave out spin–orbit coupling.", "The remaining notes are on the crystal's structure and ground state.", "With spin–orbit coupling a gap in r²SCAN+rVV10 is usually too narrow, so it needn't be nearer the real one than the gap without."], "caution": "Some of these results are doubtful; see the notes after them.", "values": {"has_imaginary_modes": false, "highest_frequency_cm-1": 225, "optical_frequencies_at_gamma_cm-1": [39, 39, 39, 43, 43, 43, 43, 43, 54, 54, 54, 56, 56, 56, 152, 152, 152, 155, 157, 157, 165, 188, 188, 188, 199, 199, 199, 201, 202, 202, 202, 207, 207, 207, 212, 212, 212, 215, 215, 215, 216, 216, 221, 221, 221], "frequencies_at_zone_boundary_cm-1": {"L": [36, 36, 38, 38, 50, 50, 54, 57, 57, 57, 68, 76, 76, 79, 79, 79, 98, 99, 131, 131, 134, 134, 134, 140, 184, 184, 189, 191, 191, 195, 202, 202, 202, 206, 206, 206, 209, 212, 212, 212, 215, 215, 216, 216, 216, 216, 217, 222], "X": [46, 46, 52, 52, 54, 54, 55, 55, 68, 75, 75, 76, 78, 78, 81, 81, 100, 101, 118, 120, 120, 124, 139, 142, 173, 173, 187, 187, 191, 192, 202, 202, 205, 205, 205, 206, 206, 206, 210, 210, 211, 212, 212, 217, 217, 218, 223, 225]}, "dispersion_cm-1": {"(ζ, 0, 0)": {"ζ = 0": [0, 0, 0, 39, 39, 39, 43, 43, 43, 43, 43, 54, 54, 54, 56, 56, 56, 152, 152, 152, 155, 157, 157, 165, 188, 188, 188, 199, 199, 199, 201, 202, 202, 202, 207, 207, 207, 211, 211, 211, 215, 215, 215, 217, 217, 221, 221, 221], "ζ = 1/2*": [30, 30, 44, 44, 48, 49, 52, 55, 56, 56, 58, 58, 59, 64, 66, 67, 67, 137, 138, 138, 139, 142, 149, 153, 183, 183, 192, 192, 192, 197, 202, 202, 203, 205, 205, 205, 209, 210, 210, 213, 215, 215, 215, 215, 217, 217, 217, 224], "ζ = 1": [46, 46, 52, 52, 54, 54, 55, 55, 68, 75, 75, 76, 78, 78, 81, 81, 100, 101, 118, 120, 120, 124, 139, 142, 173, 173, 187, 187, 191, 192, 202, 202, 205, 205, 205, 206, 206, 206, 210, 210, 211, 212, 212, 217, 217, 218, 223, 225]}, "(ζ, ζ, 0)": {"ζ = 0": [0, 0, 0, 39, 39, 39, 43, 43, 43, 43, 43, 54, 54, 54, 56, 56, 56, 152, 152, 152, 155, 157, 157, 165, 188, 188, 188, 199, 199, 199, 201, 202, 202, 202, 207, 207, 207, 211, 211, 211, 215, 215, 215, 217, 217, 221, 221, 221], "ζ = 1/2*": [31, 44, 46, 46, 54, 57, 57, 59, 60, 63, 64, 67, 68, 69, 73, 76, 77, 120, 122, 133, 135, 137, 139, 146, 178, 180, 184, 191, 194, 201, 201, 204, 204, 206, 207, 207, 208, 211, 212, 212, 212, 213, 215, 216, 217, 217, 217, 221], "ζ = 1": [46, 46, 52, 52, 54, 54, 55, 55, 68, 75, 75, 76, 78, 78, 81, 81, 100, 101, 118, 120, 120, 124, 139, 142, 173, 173, 187, 187, 191, 192, 202, 202, 205, 205, 205, 206, 206, 206, 210, 210, 211, 212, 212, 217, 217, 218, 223, 225]}, "(ζ, ζ, ζ)": {"ζ = 0": [0, 0, 0, 39, 39, 39, 43, 43, 43, 43, 43, 54, 54, 54, 56, 56, 56, 152, 152, 152, 155, 157, 157, 165, 188, 188, 188, 199, 199, 199, 201, 202, 202, 202, 207, 207, 207, 211, 211, 211, 215, 215, 215, 217, 217, 221, 221, 221], "ζ = 1/4*": [22, 22, 41, 41, 46, 46, 47, 50, 55, 56, 56, 58, 59, 59, 65, 65, 65, 135, 143, 143, 145, 148, 148, 153, 186, 186, 191, 195, 195, 198, 202, 202, 202, 205, 207, 207, 208, 211, 211, 212, 213, 215, 215, 216, 216, 219, 219, 222], "ζ = 1/2": [36, 36, 38, 38, 50, 50, 54, 57, 57, 57, 68, 76, 76, 79, 79, 79, 98, 99, 131, 131, 134, 134, 134, 140, 184, 184, 189, 191, 191, 195, 202, 202, 202, 206, 206, 206, 209, 212, 212, 212, 215, 215, 216, 216, 216, 216, 217, 222]}}, "density_of_states": {"bin_width_cm-1": 20, "percent_of_modes": [0, 2, 15, 16, 2, 2, 8, 4, 2, 10, 36, 2]}, "mean_frequency_cm-1": 143, "mean_frequency_by_element_cm-1": {"In": 127, "Ga": 161, "Sb": 129}, "debye_temperature_of_the_mean_frequency_K": 274, "widest_gap_cm-1": 8, "branch_groups": [{"branches": 24, "range_cm-1": [0, 165], "kinetic_energy_percent": {"Sb": 65, "Ga": 29}}, {"branches": 24, "range_cm-1": [173, 225], "kinetic_energy_percent": {"Ga": 59, "Sb": 35}}], "zero_point_energy_meV_per_atom": 26.6, "vibrational_free_energy_meV_per_atom": {"50 K": 26, "100 K": 20, "200 K": -4, "298 K": -39, "600 K": -189, "1000 K": -448}, "vibrational_entropy_J_per_K_mol_atoms": {"50 K": 6.1, "100 K": 15.3, "200 K": 29.3, "298 K": 38.6, "600 K": 55.6, "1000 K": 68.3}, "isochoric_heat_capacity_J_per_K_mol_atoms": {"50 K": 9.4, "100 K": 17.3, "200 K": 22.5, "298 K": 23.8, "600 K": 24.6, "1000 K": 24.8}, "isochoric_specific_heat_at_298_K_J_per_g_K": 0.241, "mean_on_site_force_constant_N_per_m": {"In": 139, "Ga": 125, "Sb": 150}, "rms_displacement_along_one_axis_at_298_K_Å": {"In": 0.116, "Ga": 0.11, "Sb": 0.102}, "rms_displacement_along_one_axis_at_0_K_Å": {"In": 0.042, "Ga": 0.046, "Sb": 0.039}}, "structure": {"cell": {"a": 12.317}, "sites": [["In", "4a", 0, 0, 0], ["Ga", "4b", 0.5, 0.5, 0.5], ["Ga", "24g", 0.0002, 0.25, 0.25], ["Sb", "16e", 0.375, 0.375, 0.375], ["Sb", "16e", 0.8707, 0.8707, 0.8707]], "relaxed_in": "r²SCAN+rVV10", "starting_structure": "an ordered model of a disordered alloy, made by putting other elements into a structure from the Materials Project or the Crystallography Open Database and relaxing it with the learned potential PET-OMat"}, "ground_state": {"method": "r²SCAN+rVV10", "program": "dft", "energy_above_hull_meV_per_atom": 10, "magnetic_order": "none"}, "notes_on_the_results": {"notes": ["With so small a gap the electrons are smeared by 0.15 eV, as a metal's are, which can put some of them across it.", "The zone's boundary is listed only where a wave doubles the cell. The softest mode there has 57% of its kinetic energy on Sb, 23% on Ga and 21% on In, and moves the atoms mostly across the wavevector. In moves furthest.", "The remaining notes are on the crystal's structure and ground state.", "In r²SCAN+rVV10, a gap as narrow as this crystal's is often half the real one, or less."]}, "run_times": {"this_property": ["r²SCAN+rVV10 single point (16 atoms, 6×6×6 k-mesh): 49 s on 4 vCPUs (AMD EPYC).", "r²SCAN+rVV10 single point, 26 runs: from 48 s (16 atoms, 6×6×6 k-mesh) to 2.9 min (32 atoms, 108 k-points) on 16 vCPUs (AMD EPYC), summing to 50 min.", "phonopy, phonon spectrum and thermal properties from given force constants (16 atoms): 1 s on 4 vCPUs (AMD EPYC).", "phonopy, phonon density of states from given force constants (16 atoms): 1 s on 4 vCPUs (AMD EPYC).", "phonopy, phonon dispersion from given force constants (16 atoms): 2 s on 4 vCPUs (AMD EPYC).", "Together these used 13 vCPU-hours."]}}